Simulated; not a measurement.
{"formula": "LiTi3Nb(PO4)6", "space_group": "R3", "property": "Bader charges", "method": {"name": "r²SCAN, with Bader's analysis of the density", "program": "our DFT code", "known_error": "In our tests on over 100 crystals, our DFT code's and VASP's mean charges of an element differed by 0.01 e in the median, and by about 0.3 e at most, in perchlorates, where our DFT code's match a calculation with all the electrons."}, "notes": ["Sites are numbered by element in the order of the structure's list, and are given only where an element's atoms differ by 0.05 e or more.", "A Bader charge is not an oxidation state: in a salt it's usually smaller, and in an alloy it also counts how the atoms share the space.", "Our own script averages the atoms' charges, and gives any maximum of the density on a bond between two like atoms of a non-metal or metalloid to those atoms.", "The remaining notes are on the crystal's structure and ground state.", "In a wide-gap oxide of Ti, V, Nb, Ta, Mo or W, the gap in r²SCAN is typically 0 to 15% below the measured edge of absorption, by our tests."], "values": {"mean_charges_e": {"Li": 0.94, "Ti": 2.48, "Nb": 3.02, "P": 3.92, "O": -1.45}, "charges_of_unlike_sites_e": {"O1": -1.43, "O2": -1.43, "O3": -1.45, "O4": -1.47, "O5": -1.42, "O6": -1.48, "O7": -1.44, "O8": -1.51}, "mean_basin_volumes_Å3": {"Li": 4.3, "Ti": 6.7, "Nb": 8.8, "P": 2.8, "O": 16.3}}, "structure": {"cell": {"a": 8.542, "c": 21.739}, "sites": [["Li", "3a", 0, 0, 0.0136], ["Ti", "3a", 0, 0, 0.1407], ["Ti", "3a", 0, 0, 0.3557], ["Ti", "3a", 0, 0, 0.6347], ["Nb", "3a", 0, 0, 0.8521], ["P", "9b", 0.0079, 0.2917, 0.7414], ["P", "9b", 0.0014, 0.7189, 0.2468], ["O", "9b", 0.0071, 0.818, 0.1871], ["O", "9b", 0.0478, 0.208, 0.4032], ["O", "9b", 0.0058, 0.8197, 0.9075], ["O", "9b", 0.0466, 0.2046, 0.6871], ["O", "9b", 0.1451, 0.4792, 0.4678], ["O", "9b", 0.1747, 0.7112, 0.9685], ["O", "9b", 0.1797, 0.7212, 0.2526], ["O", "9b", 0.1624, 0.4875, 0.7461]], "relaxed_in": "r²SCAN", "starting_structure": "a calculated one from the Materials Project"}, "ground_state": {"method": "r²SCAN", "program": "our DFT code", "energy_above_hull_meV_per_atom": 9, "magnetic_order": "none"}, "notes_on_the_results": {"notes": ["The basins leave out 4% of the cell, where the density is under 0.001 electrons per bohr³."]}, "run_times": {"this_property": ["Our DFT code, r²SCAN single point with Bader charges (35 atoms, 98 k-points): 35 s on 16 vCPUs (Intel Xeon)."]}}